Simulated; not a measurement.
{"step": "Rh(EtCp)(chd)* + O* → Rh(cyclo[C(CHCH3)CHCHCHCH])(chd)* + OH*", "abbreviations": {"EtCp": "ethylcyclopentadienyl, C7H9", "chd": "1,3-cyclohexadiene, C6H8"}, "face": "Rh(100)", "about": "Part of a network of reactions for the thermal atomic layer deposition of Rh on itself. The slab was cut from the crystal at rev-vdW-DF2's lattice (a = 3.811 Å), and is 7.6 Å thick, with its lowest 60% of atoms held. In rev-vdW-DF2 its surface energy is 14% above that of the lowest face that was tried, (111). In rev-vdW-DF2's tests of this slab with Cl, CO and an adatom, a finer k-mesh than the energies' moved an energy of adsorption by up to 0.01 eV (0.6%), a wider cell (where the site was the same) by 0.007 eV (0.4%), and more held layers by 0.02 eV (1.1%), where the percentages are of those energies' mean size.", "method": "Plane-wave PAW DFT in our DFT code. rev-vdW-DF2 made the structures and vibrations, from starts that learned potentials proposed, and r²SCAN+rVV10, optB88-vdW and RPBE are single points on those structures. optB88-vdW is close kin to rev-vdW-DF2, so their agreement shows little, and RPBE has no dispersion, so it binds large fragments too weakly. A star marks what is adsorbed. Each fragment is alone in its cell on a clean face, where a film that grows is crowded and rough. Energies are electronic, with no zero-point energy unless they say so. The slab is Rh125, with its lowest 75 atoms held, in a cell of 1.82 nm² by 27.5 Å, with a dipole correction. Its k-mesh is 2×2 shifted for structures and 3×3 shifted for energies, which are extrapolated from a Gaussian smearing of 0.2 eV. Each energy had a search for lower electronic states. rev-vdW-DF2's also tested for a magnet, and the other methods have spin only where it found one. Wavenumbers are with the slab held still, so by the reduced mass the stretch of a bond to one of its atoms is too low, by up to about half where that atom is much the lighter. Reactants and products are each at their lowest found, and apart, from runs that aren't among those timed here. For a metal complex that any cycle doses, a whole silane, H2, O2, O3 and N2O, that is only among the forms in which it lands from the gas. Atoms count as bonded within 1.22 times the sum of their covalent radii plus 0.1 Å, and hollows of different stacking aren't told apart.", "search": "The learned potential PET-MAD began 18 scans and 40 guesses with the bonds half made, and refined the lowest, which it also tried at 24 other places. Another learned potential climbed from 32 copies of the lowest tops. DFT tried 3 of the lowest paths, and a lower one may exist. Moves between sites and conformers are taken to be faster than the step. One calculator jumped between all these structures, which is the likely cause of any warning on its trajectory's energy.", "known_errors": ["Against 15 barriers of small molecules on Ru, Rh, Ir and NiAl, derived from measurements (three are those of functionals that match molecular beams, one of them RPBE), the mean absolute error was 0.41 eV (46% of the mean size) in rev-vdW-DF2, 0.50 (55%) in r²SCAN+rVV10, 0.35 (39%) in optB88-vdW and 0.16 (18%) in RPBE. On average rev-vdW-DF2 put the 7 from the gas 0.56 eV (77%) too low, the 5 splittings on the surface 0.29 eV (31%) too low and the 3 recombinations 0.28 eV (22%) too high. In rev-vdW-DF2, 29 differences between them of over 0.2 eV (0.87 on average) were 58% off, and 86% had the right sign. So rev-vdW-DF2 missed our pass mark (0.2 eV and 25%, with differences under 50% off and 85% right in sign). RPBE met it. Trends between faces are barely tested. No measured case had a halogen, a precursor or a large ligand, or was on Mo or a silicide.", "In all 26 whole reactions that were checked against tabulated enthalpies (of metal halides, carbonyls and RuO₄), all four methods put the way from the gaseous precursor to the film too far uphill, by a mean 1.6 to 1.9 eV a molecule (47% to 57% of the mean size). Their spread doesn't show this error, and how it's shared among the steps is unknown.", "A random 162 steps were searched again on PET-MAD alone, about three times as hard and from another seed. In rev-vdW-DF2 its top was over 0.1 eV lower (about 14% of a typical barrier) in 24, and that much higher in 11. Only 10 of the lower ones were converged saddles that lead to the products, and those were at most 0.5 eV lower.", "As a test of the program alone, VASP made r²SCAN+rVV10 single points on the same structures for 1099 steps of smaller fragments without spin. Its barriers differed from our DFT code's by a mean 0.004 eV (0.6% of their mean size), and by at most 0.03."], "outcome": "The top is a saddle that was converged on DFT's forces, with a negative curvature along its mode. DFT relaxations from its two sides gave the structures before and after it. Those could stop at 0.05 eV/Å, so either may be a shelf and no true minimum.", "top_above_the_reactants_eV": {"r²SCAN+rVV10": 0.97, "optB88-vdW": 0.86, "RPBE": 0.78}, "reaction_energy_eV": {"rev-vdW-DF2": -3.2, "r²SCAN+rVV10": -3.56, "optB88-vdW": -3.1, "RPBE": -2.0, "range": "1.56 eV, 53% of their mean size (0.46 eV without RPBE)", "signs": "agree"}, "rates": {"about": "By transition-state theory, at kT/h over the highest in free energy of the top and the two sides, with no tunnelling, diffusion or count of equivalent paths. Where two fragments meet, a constant is per site, and is to be multiplied by both coverages. The adsorbate's atoms vibrate harmonically on a rigid slab, with imaginary modes and those under 50 cm⁻¹ raised to that, which understates the entropy of what is loosely bound.", "°C": [200, 300, 400], "forward": {"rev-vdW-DF2_zero_point_change_to_the_top_eV": -0.11, "rev-vdW-DF2_prefactor_over_the_top_at_300_°C_per_s": "3.3e+12", "log10_rate_constant_per_s": {"rev-vdW-DF2": [4.5, 5.9, 6.9], "r²SCAN+rVV10": [3.3, 4.9, 6.1], "optB88-vdW": [4.6, 6.0, 7.0], "RPBE": [5.4, 6.7, 7.6], "range": [2.1, 1.8, 1.5], "range_without_RPBE": [1.3, 1.1, 0.9]}}, "backward": {"rev-vdW-DF2_zero_point_change_to_the_top_eV": -0.07, "rev-vdW-DF2_prefactor_over_the_top_at_300_°C_per_s": "1.8e+14", "log10_rate_constant_per_s": {"rev-vdW-DF2": [-28.4, -20.9, -15.6], "r²SCAN+rVV10": [-33.3, -25.0, -19.1], "optB88-vdW": [-27.3, -20.0, -14.9], "RPBE": [-14.7, -9.6, -6.0], "range": [18.6, 15.4, 13.1], "range_without_RPBE": [6.0, 5.0, 4.2]}}}, "in_rev-vdW-DF2": {"apart": {"Rh(EtCp)(chd)*": "C to 1 Rh (×5)", "O*": "O to 4 Rh", "Rh(cyclo[C(CHCH3)CHCHCHCH])(chd)*": "Rh to 4 Rh; C to 1 Rh (×9); H to 1 Rh", "OH*": "O to 2 Rh"}, "along_the_path": {"before": {"eV_against_the_top_on_the_structures_mesh": -0.88, "parting_C6–H8_Å": 1.11, "forming_H8–O32_Å": 2.85, "bonded": "C to 1 Rh (×5); O to 4 Rh"}, "top": {"eV_against_the_top_on_the_structures_mesh": 0.0, "parting_C6–H8_Å": 1.37, "forming_H8–O32_Å": 1.17, "bonded": "C to 1 Rh (×4); O to 2 Rh"}, "after": {"eV_against_the_top_on_the_structures_mesh": -0.69, "parting_C6–H8_Å": 2.31, "forming_H8–O32_Å": 0.98, "bonded": "C to 1 Rh (×5); O to 2 Rh"}}, "at_the_top": {"bonds_to_the_slab_Å": {"C10–Rh(s)": [2.2], "C12–Rh(s)": [2.19], "C14–Rh(s)": [2.14], "C16–Rh(s)": [2.33], "O32–Rh(s)": [1.99, 1.99]}, "own_bonds_Å": {"C2–C6": 1.51, "C6–H8": 1.37, "Rh1–C9": 2.35, "C6–C9": 1.42, "C9–C10": 1.48, "Rh1–C12": 2.31, "C10–C12": 1.49, "Rh1–C14": 2.26, "C12–C14": 1.49, "Rh1–C16": 2.35, "C9–C16": 1.47, "C14–C16": 1.48, "Rh1–C18": 2.1, "Rh1–C20": 2.1, "C18–C20": 1.44, "Rh1–C22": 2.14, "C20–C22": 1.43, "C22–C24": 1.51, "C24–C27": 1.54, "Rh1–C30": 2.14, "C18–C30": 1.43, "C27–C30": 1.51, "H8–O32": 1.17}, "bader_charge_e": -0.44, "bader_charges_e": {"Rh1": 0.47, "C2": 0.03, "C6": -0.1, "C9": -0.09, "C10": -0.11, "C12": -0.2, "C14": -0.19, "C16": -0.17, "C18": -0.08, "C20": -0.08, "C22": -0.06, "C24": 0.06, "C27": 0.06, "C30": -0.06}, "work_function_eV": {"clean": 5.37, "with_it": 3.96}, "d_band_centre_of_the_bonded_atoms_when_clean_eV": -1.69, "largest_move_of_a_slab_atom_Å": 0.11, "wavenumbers_cm-1": "984i 30 39 47 59 62 78 103 116 120 134 147 167 208 210 235 268 306 357 369 372 401 438 445 461 510 524 548 572 589 606 623 649 656 749 774 798 808 824 832 842 864 866 870 889 894 915 922 961 978 988 997 999 1039 1052 1060 1105 1125 1129 1151 1166 1180 1210 1220 1226 1237 1253 1257 1303 1322 1324 1363 1391 1404 1413 1426 1437 1445 1446 1474 2904 2910 2915 2921 2957 2961 2963 2978 2999 3016 3038 3041 3046 3078 3091 3095", "structure_Å": "Rh1 0.00 0.00 4.14; C2 -3.52 -1.33 3.89; H3 -2.90 -1.66 4.74; H4 -4.56 -1.24 4.23; H5 -3.50 -2.13 3.13; C6 -3.04 -0.02 3.30; H7 -3.31 0.89 3.84; H8 -3.95 0.14 2.28; C9 -1.79 0.04 2.62; C10 -1.10 1.28 2.19; H11 -1.38 2.24 2.64; C12 0.33 0.93 2.05; H13 1.16 1.58 2.37; C14 0.44 -0.56 2.00; H15 1.35 -1.10 2.31; C16 -0.92 -1.08 2.27; H17 -1.11 -2.11 2.59; C18 0.61 0.86 5.96; H19 0.41 1.91 6.16; C20 -0.39 -0.15 6.20; H21 -1.37 0.10 6.59; C22 -0.05 -1.45 5.71; H23 -0.86 -2.19 5.67; C24 1.34 -2.02 5.84; H25 1.46 -2.47 6.84; H26 1.46 -2.85 5.12; C27 2.41 -0.94 5.59; H28 3.07 -1.23 4.76; H29 3.07 -0.81 6.47; C30 1.77 0.40 5.27; H31 2.44 1.16 4.86; O32 -4.75 0.16 1.44; Rh(s) -1.75 1.52 0.10; Rh(s) 0.92 1.50 0.02; Rh(s) 0.92 -1.20 0.01; Rh(s) -1.76 -1.22 0.10; Rh(s) -4.51 -1.27 0.06; Rh(s) -4.50 1.58 0.06"}}, "notes": ["Rh(EtCp)(chd)* is taken as it lands from the gas, with no full bond from its Rh to the slab. A form with one may be much lower, and may be the one in which it lands on another face.", "Whatever has over nine atoms other than H is in a wider cell than the rest. Each energy is taken against its own cell's clean slab."], "doubts": ["Some of these results are doubtful; see the notes after them."], "notes_on_the_results": {"doubts": ["Rh(cyclo[C(CHCH3)CHCHCHCH])(chd)* has a ring that lies on the slab, and holds its Rh by only one carbon, so it's well on the way to splitting."]}, "run_times": ["a search for a fragment's poses with the learned potential PET-MAD (156 atoms): 2,866 s on 16 vCPUs (Intel Xeon).", "a search for a step's saddles with the learned potential PET-MAD (157 atoms): 3,876 s on 16 vCPUs (AMD EPYC).", "rev-vdW-DF2 search for a saddle and its ends in our DFT code, with the learned potential PET-MAD choosing the steps, 2 runs (157 atoms): 1,964 to 7,648 s each on 16 vCPUs (AMD EPYC, Intel Xeon).", "rev-vdW-DF2 relaxation of a slab in our DFT code (125 atoms): 209 s on 16 vCPUs (Intel Xeon).", "a run of our DFT code that needed more memory, 2 runs (125 to 157 atoms): 379 to 1,071 s each on 16 vCPUs (Intel Xeon).", "rev-vdW-DF2 single point on a slab in our DFT code, with a search for lower electronic states, 2 runs (125 to 157 atoms): 712 to 957 s each on 32 vCPUs (AMD EPYC, Intel Xeon).", "r²SCAN+rVV10 single point on a slab in our DFT code, with a search for lower electronic states, 2 runs (125 to 157 atoms): 551 to 1,035 s each on 16 vCPUs (Intel Xeon).", "optB88-vdW single point on a slab in our DFT code, with a search for lower electronic states, 2 runs (125 to 157 atoms): 224 to 340 s each on 16 vCPUs (AMD EPYC, Intel Xeon).", "RPBE single point on a slab in our DFT code, with a search for lower electronic states, 2 runs (125 to 157 atoms): 101 to 166 s each on 16 vCPUs (AMD EPYC).", "rev-vdW-DF2 single point on a slab in our DFT code, with a search for lower electronic states (125 atoms): 273 s on 16 vCPUs (Intel Xeon).", "searches for saddles and their ends with a learned potential, and not DFT (157 atoms): 25 s on one shared H100.", "rev-vdW-DF2 force constants of an adsorbate by finite differences in our DFT code, 6 runs (157 atoms): 1,847 to 6,544 s each on 16 vCPUs (AMD EPYC, Intel Xeon)."]}